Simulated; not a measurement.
{"series": "on amorphous SiO₂ with 4.1 OH per nm²: first a precursor of Al binds at O–H and loses H as H₂; and in this step the grafted group loses H as H₂ to another O–H", "what_changes": "the rest of the precursor", "about": "These values are gathered from the members' own records, and the series may have further members that aren't given here. A pair of members is compared in the methods that have both. The methods disagree on it if two put it in opposite orders, each by more than any stated margin, and it's otherwise too close to tell if one is within that margin. Signs are counted likewise. A percentage is null where the mean size is within the margin. Agreement between methods doesn't show that they're right.", "quantities": [{"quantity": "the barrier from the lowest earlier minimum on the surface to the saddle, in eV", "methods_and_checks": ["Plane-wave PAW DFT on slabs in VASP 6.6.1, with no zero-point terms. A learned potential proposed the structures, r²SCAN+rVV10 converged them, and any other method is a single point on those. This sort of step missed our check against measurements. Against 4 measured apparent activation energies, of silanes with silica's OH and of water with Al–CH₃, with zero-point terms added, r²SCAN+rVV10 was off by 0.27 eV on average (31% of their mean size), and too low in 2. On the same structures the error was 0.26 eV (30%) in HSE06-D3(BJ), 0.28 eV (33%) in rev-vdW-DF2, 0.48 eV (56%) in RPBE. Of 5 differences over 0.3 eV between those cases, r²SCAN+rVV10 had the right sign in 3, and was off by 0.45 eV (55%) on average. One reference was measured in supercritical CO₂, and one is our slope through two measured rates. No barrier of a metal precursor, or on a nitride, was checked. As a rough test of energies, one molecule's ligand exchanges in r²SCAN+rVV10 released this share of a whole cycle's measured heat, which includes the film's condensation: 72% for Al₂O₃. These checks, and any counts of repeated searches, are from calculations in our DFT code, another code. On our DFT code's structures for 81 cases, VASP's barriers and energies differed from that code's by a mean 0.016 eV in r²SCAN+rVV10 (1.4% of their mean size), by 0.009 eV or less in HSE06-D3(BJ) and RPBE (under 1%), and by 0.031 eV in rev-vdW-DF2 (3%). In the 38 quickest of 64 cases that were repeated whole, r²SCAN+rVV10's values differed by a median 0.013 eV (1%). But three of those searches ended with another path or site, and had values up to fourfold, or 1.5 eV, apart. RPBE has no dispersion term, so can put a state that dispersion binds, as it does a large adsorbed molecule, far too high. The methods' agreement is therefore also counted without it."], "members": [{"member": "AlH₃(NEtMe₂)", "note": "Its own record lists a doubt. Its first exchange was kept to paired silanols, and so may be at another site than that exchange's own record has. It lies at whichever site of one amorphous patch its own search chose, so a difference from another member can be that of their sites.", "r²SCAN+rVV10": 0.63, "HSE06-D3(BJ)": 0.84, "rev-vdW-DF2": 0.68, "RPBE": 0.54}, {"member": "AlH₃(NMe₃)", "note": "Its own record lists a doubt. Its first exchange was kept to paired silanols, and so may be at another site than that exchange's own record has. It lies at whichever site of one amorphous patch its own search chose, so a difference from another member can be that of their sites.", "r²SCAN+rVV10": 0.51, "HSE06-D3(BJ)": 0.71, "rev-vdW-DF2": 0.55, "RPBE": 0.6}], "agreement": {"margin": 0.03, "all methods but RPBE": {"on_each_member's_sign": {"agree": 2, "disagree": 0}, "on_each_pair's_order": {"agree": 1, "disagree": 0}}, "all methods": {"on_each_member's_sign": {"agree": 2, "disagree": 0}, "on_each_pair's_order": {"agree": 0, "disagree": 1}}, "HSE06-D3(BJ) against r²SCAN+rVV10": {"on_each_member's_sign": {"agree": 2, "disagree": 0}, "on_each_pair's_order": {"agree": 1, "disagree": 0}, "mean_difference": 0.205, "mean_absolute_difference_as_percent_of_the_mean_size": 36.0, "mean_absolute_difference_in_changes_between_members_as_percent_of_their_mean_size": 8.3}, "rev-vdW-DF2 against r²SCAN+rVV10": {"on_each_member's_sign": {"agree": 2, "disagree": 0}, "on_each_pair's_order": {"agree": 1, "disagree": 0}, "mean_difference": 0.045, "mean_absolute_difference_as_percent_of_the_mean_size": 7.9, "mean_absolute_difference_in_changes_between_members_as_percent_of_their_mean_size": 8.3}, "RPBE against r²SCAN+rVV10": {"on_each_member's_sign": {"agree": 2, "disagree": 0}, "on_each_pair's_order": {"agree": 0, "disagree": 1}, "mean_difference": 0.0, "mean_absolute_difference_as_percent_of_the_mean_size": 15.8, "mean_absolute_difference_in_changes_between_members_as_percent_of_their_mean_size": 150.0}}}, {"quantity": "the largest rise on the whole way from the reactants to the products, any desorption included, in eV", "methods_and_checks": ["Plane-wave PAW DFT on slabs in VASP 6.6.1, with no zero-point terms. A learned potential proposed the structures, r²SCAN+rVV10 converged them, and any other method is a single point on those. This sort of step missed our check against measurements. Against 4 measured apparent activation energies, of silanes with silica's OH and of water with Al–CH₃, with zero-point terms added, r²SCAN+rVV10 was off by 0.27 eV on average (31% of their mean size), and too low in 2. On the same structures the error was 0.26 eV (30%) in HSE06-D3(BJ), 0.28 eV (33%) in rev-vdW-DF2, 0.48 eV (56%) in RPBE. Of 5 differences over 0.3 eV between those cases, r²SCAN+rVV10 had the right sign in 3, and was off by 0.45 eV (55%) on average. One reference was measured in supercritical CO₂, and one is our slope through two measured rates. No barrier of a metal precursor, or on a nitride, was checked. As a rough test of energies, one molecule's ligand exchanges in r²SCAN+rVV10 released this share of a whole cycle's measured heat, which includes the film's condensation: 72% for Al₂O₃. These checks, and any counts of repeated searches, are from calculations in our DFT code, another code. On our DFT code's structures for 81 cases, VASP's barriers and energies differed from that code's by a mean 0.016 eV in r²SCAN+rVV10 (1.4% of their mean size), by 0.009 eV or less in HSE06-D3(BJ) and RPBE (under 1%), and by 0.031 eV in rev-vdW-DF2 (3%). In the 38 quickest of 64 cases that were repeated whole, r²SCAN+rVV10's values differed by a median 0.013 eV (1%). But three of those searches ended with another path or site, and had values up to fourfold, or 1.5 eV, apart. RPBE has no dispersion term, so can put a state that dispersion binds, as it does a large adsorbed molecule, far too high. The methods' agreement is therefore also counted without it."], "members": [{"member": "AlH₃(NEtMe₂)", "note": "Its own record lists a doubt. Its first exchange was kept to paired silanols, and so may be at another site than that exchange's own record has. It lies at whichever site of one amorphous patch its own search chose, so a difference from another member can be that of their sites.", "r²SCAN+rVV10": 0.63, "HSE06-D3(BJ)": 0.84, "rev-vdW-DF2": 0.68, "RPBE": 0.54}, {"member": "AlH₃(NMe₃)", "note": "Its own record lists a doubt. Its first exchange was kept to paired silanols, and so may be at another site than that exchange's own record has. It lies at whichever site of one amorphous patch its own search chose, so a difference from another member can be that of their sites.", "r²SCAN+rVV10": 0.51, "HSE06-D3(BJ)": 0.71, "rev-vdW-DF2": 0.55, "RPBE": 0.6}], "agreement": {"margin": 0.03, "all methods but RPBE": {"on_each_member's_sign": {"agree": 2, "disagree": 0}, "on_each_pair's_order": {"agree": 1, "disagree": 0}}, "all methods": {"on_each_member's_sign": {"agree": 2, "disagree": 0}, "on_each_pair's_order": {"agree": 0, "disagree": 1}}, "HSE06-D3(BJ) against r²SCAN+rVV10": {"on_each_member's_sign": {"agree": 2, "disagree": 0}, "on_each_pair's_order": {"agree": 1, "disagree": 0}, "mean_difference": 0.205, "mean_absolute_difference_as_percent_of_the_mean_size": 36.0, "mean_absolute_difference_in_changes_between_members_as_percent_of_their_mean_size": 8.3}, "rev-vdW-DF2 against r²SCAN+rVV10": {"on_each_member's_sign": {"agree": 2, "disagree": 0}, "on_each_pair's_order": {"agree": 1, "disagree": 0}, "mean_difference": 0.045, "mean_absolute_difference_as_percent_of_the_mean_size": 7.9, "mean_absolute_difference_in_changes_between_members_as_percent_of_their_mean_size": 8.3}, "RPBE against r²SCAN+rVV10": {"on_each_member's_sign": {"agree": 2, "disagree": 0}, "on_each_pair's_order": {"agree": 0, "disagree": 1}, "mean_difference": 0.0, "mean_absolute_difference_as_percent_of_the_mean_size": 15.8, "mean_absolute_difference_in_changes_between_members_as_percent_of_their_mean_size": 150.0}}}, {"quantity": "the reaction energy, in eV", "methods_and_checks": ["Plane-wave PAW DFT on slabs in VASP 6.6.1, with no zero-point terms. A learned potential proposed the structures, r²SCAN+rVV10 converged them, and any other method is a single point on those. This sort of step missed our check against measurements. Against 4 measured apparent activation energies, of silanes with silica's OH and of water with Al–CH₃, with zero-point terms added, r²SCAN+rVV10 was off by 0.27 eV on average (31% of their mean size), and too low in 2. On the same structures the error was 0.26 eV (30%) in HSE06-D3(BJ), 0.28 eV (33%) in rev-vdW-DF2, 0.48 eV (56%) in RPBE. Of 5 differences over 0.3 eV between those cases, r²SCAN+rVV10 had the right sign in 3, and was off by 0.45 eV (55%) on average. One reference was measured in supercritical CO₂, and one is our slope through two measured rates. No barrier of a metal precursor, or on a nitride, was checked. As a rough test of energies, one molecule's ligand exchanges in r²SCAN+rVV10 released this share of a whole cycle's measured heat, which includes the film's condensation: 72% for Al₂O₃. These checks, and any counts of repeated searches, are from calculations in our DFT code, another code. On our DFT code's structures for 81 cases, VASP's barriers and energies differed from that code's by a mean 0.016 eV in r²SCAN+rVV10 (1.4% of their mean size), by 0.009 eV or less in HSE06-D3(BJ) and RPBE (under 1%), and by 0.031 eV in rev-vdW-DF2 (3%). In the 38 quickest of 64 cases that were repeated whole, r²SCAN+rVV10's values differed by a median 0.013 eV (1%). But three of those searches ended with another path or site, and had values up to fourfold, or 1.5 eV, apart. RPBE has no dispersion term, so can put a state that dispersion binds, as it does a large adsorbed molecule, far too high. The methods' agreement is therefore also counted without it."], "members": [{"member": "AlH₃(NEtMe₂)", "note": "Its own record lists a doubt. Its first exchange was kept to paired silanols, and so may be at another site than that exchange's own record has. It lies at whichever site of one amorphous patch its own search chose, so a difference from another member can be that of their sites.", "r²SCAN+rVV10": -0.89, "HSE06-D3(BJ)": -0.68, "rev-vdW-DF2": -0.78, "RPBE": -1.02}, {"member": "AlH₃(NMe₃)", "note": "Its own record lists a doubt. Its first exchange was kept to paired silanols, and so may be at another site than that exchange's own record has. It lies at whichever site of one amorphous patch its own search chose, so a difference from another member can be that of their sites.", "r²SCAN+rVV10": -0.99, "HSE06-D3(BJ)": -0.79, "rev-vdW-DF2": -0.9, "RPBE": -0.96}], "agreement": {"margin": 0.03, "all methods but RPBE": {"on_each_member's_sign": {"agree": 2, "disagree": 0}, "on_each_pair's_order": {"agree": 1, "disagree": 0}}, "all methods": {"on_each_member's_sign": {"agree": 2, "disagree": 0}, "on_each_pair's_order": {"agree": 0, "disagree": 1}}, "HSE06-D3(BJ) against r²SCAN+rVV10": {"on_each_member's_sign": {"agree": 2, "disagree": 0}, "on_each_pair's_order": {"agree": 1, "disagree": 0}, "mean_difference": 0.205, "mean_absolute_difference_as_percent_of_the_mean_size": 21.8, "mean_absolute_difference_in_changes_between_members_as_percent_of_their_mean_size": 10.0}, "rev-vdW-DF2 against r²SCAN+rVV10": {"on_each_member's_sign": {"agree": 2, "disagree": 0}, "on_each_pair's_order": {"agree": 1, "disagree": 0}, "mean_difference": 0.1, "mean_absolute_difference_as_percent_of_the_mean_size": 10.6, "mean_absolute_difference_in_changes_between_members_as_percent_of_their_mean_size": 20.0}, "RPBE against r²SCAN+rVV10": {"on_each_member's_sign": {"agree": 2, "disagree": 0}, "on_each_pair's_order": {"agree": 0, "disagree": 1}, "mean_difference": -0.05, "mean_absolute_difference_as_percent_of_the_mean_size": 8.5, "mean_absolute_difference_in_changes_between_members_as_percent_of_their_mean_size": 160.0}}}]}